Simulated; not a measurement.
{"formula": "Gd4Fe4O11", "space_group": "P1", "property": "magnetic ground state among collinear orders", "method": {"name": "r²SCAN+U (U = 2.5 eV on Fe)", "program": "dft", "known_error": "On oxides and halides with a U in our tests, it told rightly whether a magnet has a net moment or is an antiferromagnet in 158 of 184, missed measured ordered moments by 0.3 μB on average, and gave an order to 10 of 11 that really have none. Its competing phases and elements may have used any of our builds. Put on one zero, their energies agreed within 0.13 meV per atom in nine of ten, but about one magnetic run in fifty ended in another state."}, "notes": ["The moments are spins alone, and a site's is that within a sphere whose radius is about 0.4 of its atom's shortest bond.", "A label such as Gd1 counts that element's sites, in the structure's order.", "In our tests on oxides, the gap in r²SCAN with a U missed measured ones by 0.5 eV on average, and was about as often too wide as too narrow."], "caution": "Some of these results are doubtful; see the notes after them.", "structure": {"cell": {"a": 5.378, "b": 5.71, "c": 7.634, "alpha": 90.48, "beta": 91.02, "gamma": 91.51}, "sites": [["Gd", "1a", 0, 0, 0], ["Gd", "1a", -0.0006, 0.8689, 0.4959], ["Gd", "1a", 0.4892, 0.3489, 0.5011], ["Gd", "1a", 0.5314, 0.5053, 0.9839], ["Fe", "1a", -0.0128, 0.4225, 0.2463], ["Fe", "1a", 0.01, 0.4332, 0.7467], ["Fe", "1a", 0.5135, 0.9585, 0.2358], ["Fe", "1a", 0.5007, 0.9286, 0.7463], ["O", "1a", 0.1122, 0.4062, 1.0007], ["O", "1a", 0.1714, 0.129, 0.3035], ["O", "1a", 0.2004, 0.1297, 0.6971], ["O", "1a", 0.3102, 0.6295, 0.682], ["O", "1a", 0.3932, 0.887, 0.9954], ["O", "1a", 0.5976, 0.9648, 0.497], ["O", "1a", 0.6244, 0.3023, 0.217], ["O", "1a", 0.7014, 0.233, 0.8002], ["O", "1a", 0.8132, 0.7543, 0.1953], ["O", "1a", 0.8105, 0.7394, 0.8001], ["O", "1a", 0.8978, 0.471, 0.5025]], "relaxed_in": "r²SCAN+U (U = 2.5 eV on Fe)", "starting_structure": "a calculated one from the Open Quantum Materials Database"}, "values": {"magnetic_order": "ferrimagnetic", "kind_of_order_is_decided_in_this_method": false, "net_moment_μB_per_formula_unit": 0.0, "site_moments_μB": {"Gd1": 6.83, "Gd2": -6.84, "Gd3": 6.86, "Gd4": -6.82, "Fe1": 3.37, "Fe2": -3.9, "Fe3": -3.32, "Fe4": 3.92, "O6": 0.05, "O11": -0.07}, "list_of_orders": [{"order": "the ground state's order (spins opposed in all of the Fe1–Fe3 pairs at 3.64 Å, all of the Fe3–Fe4 pairs at 3.75 Å, all of the Fe1–Fe2 pairs at 3.83 Å, all of the Fe2–Fe4 pairs at 3.83 Å, all of the Gd2–Gd3 pairs at 3.76 Å, all of the Gd1–Gd4 pairs at 3.76 Å, all of the Gd3–Gd4 pairs at 3.81 Å and all of the Fe3–Gd3 pairs at 3.01 Å)", "energy_meV_per_magnetic_atom": -74}, {"order": "spins opposed in all of the Fe1–Fe3 pairs at 3.64 Å, all of the Fe3–Fe4 pairs at 3.75 Å, all of the Fe1–Fe2 pairs at 3.83 Å, all of the Fe2–Fe4 pairs at 3.83 Å, none of the Gd2–Gd3 pairs at 3.76 Å, all of the Gd1–Gd4 pairs at 3.76 Å, none of the Gd3–Gd4 pairs at 3.81 Å and none of the Fe3–Gd3 pairs at 3.01 Å", "energy_meV_per_magnetic_atom": -74}, {"order": "spins opposed in all of the Fe1–Fe3 pairs at 3.64 Å, all of the Fe3–Fe4 pairs at 3.75 Å, all of the Fe1–Fe2 pairs at 3.83 Å, all of the Fe2–Fe4 pairs at 3.83 Å, all of the Gd2–Gd3 pairs at 3.76 Å, all of the Gd1–Gd4 pairs at 3.76 Å, none of the Gd3–Gd4 pairs at 3.81 Å and none of the Fe3–Gd3 pairs at 3.01 Å", "energy_meV_per_magnetic_atom": -74}, {"order": "Fe opposed to Gd (spins opposed in none of the Fe1–Fe3 pairs at 3.64 Å, none of the Fe3–Fe4 pairs at 3.75 Å, none of the Fe1–Fe2 pairs at 3.83 Å, none of the Fe2–Fe4 pairs at 3.83 Å, none of the Gd2–Gd3 pairs at 3.76 Å, none of the Gd1–Gd4 pairs at 3.76 Å, none of the Gd3–Gd4 pairs at 3.81 Å and all of the Fe3–Gd3 pairs at 3.01 Å)", "energy_meV_per_magnetic_atom": -15.7}, {"order": "parallel spins", "energy_meV_per_magnetic_atom": 0}]}, "ground_state": {"method": "r²SCAN+U", "program": "dft", "energy_above_hull_meV_per_atom": 94}, "notes_on_the_results": {"notes": ["By their coarse meshes of k-points, the list's energies can be several meV off.", "The crystal's relaxation moved far from the starting structure.", "The lowest calculated mixture of competing phases rests on the fitted energy of Fe, with which that metal's compounds are usually off by 0.1 eV for each of its atoms, and seldom by over 0.3. Alloys and other metal-rich compounds of Fe are left out in r²SCAN+U, and one of them might lower the mixture.", "The magnetic order is undecided, since the lowest states are too close to rank with confidence. One of them has a net moment of 14.0 μB per formula unit, and the values are for another. Its opposed Gd and Fe moments are equal, as in an antiferromagnet, and it counts as ferrimagnetic only because no symmetry relates their sites. Fe spins are opposed in all of the Fe1–Fe3 pairs at 3.63 Å and in all of the Fe3–Fe4 pairs at 3.74 Å. Gd spins are opposed in all of the Gd1–Gd4 pairs at 3.74 Å and in all of the Gd2–Gd3 pairs at 3.75 Å. The pairs of Fe spins that O bridges at over 140° are Fe–O–Fe at 3.82 to 4.03 Å (142 to 151°), all opposed.", "This is the lowest state found from 50 collinear starts. The list's distances and energies, per Gd or Fe atom, are from rougher runs with fewer k-points, on the structure relaxed from parallel spins. With the two compared states relaxed and with the full k-points, this state lies 76 meV per Gd or Fe atom below parallel spins. The list leaves out further states, from −74 up.", "The electrons with a U may settle in several states, and this is the lowest that a search found in this cell."]}}